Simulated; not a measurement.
{"material": "ZnO with Na on 8.33% of the cation sites and Al on 8.33% of the cation sites, stress-free", "series": ["ZnO with 4 Na on cation sites and 4 X on cation sites, in a cell of 48 formula units, stress-free: the element X changes", "ZnO with n Na on cation sites and n Al on cation sites, in a cell of 48 formula units, stress-free: the number n changes"], "method": "Plane-wave PAW DFT in our DFT code, with static nuclei, in a neutral periodic cell of 48 formula units, Zn40Na4Al4O48. Structures were searched with the learned potential PET-MAD, which also proposed the steps, and relaxed on r²SCAN+rVV10's forces at the k-point (¼, ¼, ¼). Values in r²SCAN, PBEsol and LDA are each relaxed again in that functional, on its own lattice, and HSE06's are single points on the r²SCAN+rVV10 structures. Energies, gaps and charges are taken on four k-points that include Γ, after a search for lower electronic states, which also tries spin in the main method, and in the others if the gap is narrow. A gap is between the last filled and the first empty level there, a defect's included. The smooth cutoff is centred at 570 eV, or 510 eV in HSE06. The cell's size and c/a are free, and it keeps its hexagonal shape. The cations are in one fixed quasi-random arrangement. Coordinations are Hoppe's effective ones, with their weighted bond lengths. The dopants' and vacancies' sites aren't searched again in the reversed state, so it can differ in energy. Uniform reversal is a climbing elastic band on which the columns of atoms along c are held in step. The atoms are otherwise free. A barrier is its top over the starting state. That top wasn't tested for a second unstable direction, so a lower way may lie beside it. The polarisation is half the charge that a reversal moves along c, by Berry phases. Those phases, and the images' and the reversed state's energies, are at (¼, ¼, ¼). The steepest slope is the field along c at which the band's own path would run downhill throughout. Nothing is relaxed in a field, so it only estimates the intrinsic coercive field. Real films switch by nuclei and moving walls, at lower fields. The free path holds no atoms, and its barrier depends on the cell's size. It was searched with PET-MAD, on which its way between the saddles rests. The other methods have only the saddle that is highest in the main one.", "known_errors": ["The checks against measurements give mean differences, for r²SCAN+rVV10 unless another method is named. Our marks were set beforehand. A value's is in brackets, and changes between compositions or stresses have to be within 50% of their size, with 80% going the right way.", "The polarisation, against the remanent one of AlScN, AlBN, AlYN, AlGdN, GaScN and ZnMgO films: 7% off on 15 values (mark 10%); the changes are 37% off; 6 of 6 go the right way. This met our marks.", "The steepest slope of a uniform reversal's energy against its polarisation, in stress-free cells, against alloy films' coercive fields: 4.0 times as large on 9 values (mark 50%). This missed our marks. In clamped AlScN it's 6 times. Films switch by nuclei and moving walls.", "That slope's relative changes, against those of coercive fields: the changes are 39% off; 12 of 14 go the right way. This met our marks.", "Barriers have no measured values. Other dopants weren't checked, nor the effects of vacancies.", "VASP's r²SCAN+rVV10 differs by 1% on 6 barriers (of 228 meV per formula unit on average).", "In undoped crystals, on 24 barriers (of 409 meV per formula unit on average), the differences from the RPA are 3% for r²SCAN+rVV10, 4% for r²SCAN, 8% for PBEsol, 4% for LDA and 2% for HSE06.", "The free path is searched twice, the second time harder, and the lower sound one is kept. ", "Our DFT code warns that the Berry phases' mesh is coarse, but 2×2×4 k-points changed 7 polarisations by 0.2% at most.", "Another quasi-random arrangement of the dopants changed 12 uniform barriers by 4% on average, and 19 meV per formula unit at most."], "starting_state": {"r²SCAN+rVV10": {"a_A": 3.238, "c_A": 5.196, "c_over_a": 1.605, "mean_u": 0.3819, "least_and_most_buckling_of_a_column_A": [0.45, 0.71], "volume_per_cation_site_A3": 23.58, "by_element": {"Zn": {"coordination": 3.9, "bond_A": 1.961, "bader_charge_e": 1.28}, "Na": {"coordination": 4.0, "bond_A": 2.185, "bader_charge_e": 0.85}, "Al": {"coordination": 4.0, "bond_A": 1.795, "bader_charge_e": 2.56}, "O": {"coordination": 3.7, "bond_A": 1.944, "bader_charge_e": -1.36}}}, "gap_eV": {"r²SCAN+rVV10": 1.19, "HSE06": 2.47}}, "uniform_reversal": {"by the layered hexagonal structure": {"motion": "Each buckled layer flattens, and buckles the other way.", "barrier_meV_per_formula_unit": {"r²SCAN+rVV10": 68.4, "r²SCAN": 78.8, "PBEsol": 78.0, "LDA": 74.4, "HSE06": 89.4}, "polarisation_uC_per_cm2": {"r²SCAN+rVV10": 84.2, "r²SCAN": 83.7, "PBEsol": 84.2, "LDA": 86.6}, "steepest_slope_as_a_field_there_and_back_MV_per_cm": {"r²SCAN+rVV10": [14.9, 15.2], "r²SCAN": [16.5, 16.8], "PBEsol": [16.0, 16.4], "LDA": [15.7, 16.0]}, "reversed_state's_energy_meV_per_formula_unit": {"r²SCAN+rVV10": 3.0, "r²SCAN": 3.0, "PBEsol": 3.1, "LDA": 3.3}, "r²SCAN+rVV10": {"anions'_mean_travel_against_the_cations_A": 1.235, "effective_charge_of_an_anion_over_that_travel_e": -2.01, "images": {"charge_switched_uC_per_cm2": [0.0, 5.8, 13.4, 23.6, 37.6, 55.7, 85.8, 113.5, 131.8, 146.0, 156.2, 163.2, 168.4], "energy_meV_per_formula_unit": [0.0, 6.2, 22.2, 43.2, 62.0, 68.6, 63.1, 66.3, 61.2, 44.7, 24.3, 8.9, 3.0], "largest_force_left_eV_per_A": 0.03}}, "top": {"r²SCAN+rVV10": {"a_A": 3.399, "c_A": 4.516, "c_over_a": 1.329, "mean_u": 0.4648, "least_and_most_buckling_of_a_column_A": [0.11, 0.19], "volume_per_cation_site_A3": 22.59, "by_element": {"Zn": {"coordination": 4.1, "bond_A": 1.999, "bader_charge_e": 1.3}, "Na": {"coordination": 4.4, "bond_A": 2.186, "bader_charge_e": 0.85}, "Al": {"coordination": 4.5, "bond_A": 1.856, "bader_charge_e": 2.58}, "O": {"coordination": 4.0, "bond_A": 1.986, "bader_charge_e": -1.37}}}, "gap_eV": {"r²SCAN+rVV10": 1.45, "HSE06": 2.7}}}}, "lowest_free_path_found": {"search": "PET-MAD relaxed 10 paths, towards 1 reversed state. The one that was kept, by its r²SCAN+rVV10 top, began as the route by the layered hexagonal structure, taken by single columns. It has 15 high summits in PET-MAD, of which r²SCAN+rVV10 refined 1.", "barrier_meV_per_formula_unit": {"r²SCAN+rVV10": 52.9, "r²SCAN": 48.5, "PBEsol": 47.2, "LDA": 53.3, "HSE06": 43.1}, "r²SCAN+rVV10": {"barrier_eV_per_cell": 2.54, "barrier_over_the_lowest_uniform_one": 0.77, "columns_at_the_top": {"under a fifth of the way": 9, "on their way": 1, "over four fifths of the way": 14}}, "top": {"r²SCAN+rVV10": {"a_A": 3.259, "c_A": 5.219, "c_over_a": 1.601, "mean_u": 0.525, "least_and_most_buckling_of_a_column_A": [-0.7, 0.71], "volume_per_cation_site_A3": 24.01, "by_element": {"Zn": {"coordination": 3.8, "bond_A": 1.959, "bader_charge_e": 1.29}, "Na": {"coordination": 3.9, "bond_A": 2.175, "bader_charge_e": 0.85}, "Al": {"coordination": 4.0, "bond_A": 1.791, "bader_charge_e": 2.57}, "O": {"coordination": 3.6, "bond_A": 1.942, "bader_charge_e": -1.36}}}, "gap_eV": {"r²SCAN+rVV10": 1.26, "HSE06": 2.57}}}, "changes": {"from": "ZnO, stress-free", "the barrier to uniform reversal by the layered hexagonal structure, in meV per formula unit": {"r²SCAN+rVV10": -39.2, "r²SCAN": -40.0, "PBEsol": -43.7, "LDA": -50.0, "HSE06": -41.8, "methods_agree_on_the_sign": "yes"}, "the barrier on the lowest free path found, in meV per formula unit": {"r²SCAN+rVV10": -14.0, "r²SCAN": -13.4, "PBEsol": -12.6, "LDA": -13.9, "HSE06": -12.6, "methods_agree_on_the_sign": "yes"}, "the polarisation that reverses by the layered hexagonal structure, in μC/cm²": {"r²SCAN+rVV10": -1.2, "r²SCAN": -1.2, "PBEsol": -1.4, "LDA": -1.7, "methods_agree_on_the_sign": "yes"}}, "r²SCAN+rVV10_structure_at_the_top_by_the_layered_hexagonal_structure": {"cell_A": [[10.196, 0.0, 0.0], [0.0, 11.773, 0.0], [0.0, 0.0, 9.032]], "fractional_positions": {"Zn": "0.0032 0.9994 0.9824; 0.1678 0.2455 0.9773; 0.9984 0.1669 0.2298; 0.1632 0.4149 0.2222; 0.9974 0.9989 0.4760; 0.1630 0.2546 0.4793; 0.9979 0.1663 0.7280; 0.1672 0.4140 0.7306; 0.0031 0.4999 0.9780; 0.1682 0.7531 0.9724; 0.0030 0.6667 0.2279; 0.1696 0.9156 0.2376; 0.9983 0.4990 0.4810; 0.1656 0.7456 0.4922; 0.9986 0.6652 0.7344; 0.1654 0.9203 0.7237; 0.3305 0.0018 0.9800; 0.4946 0.2531 0.9718; 0.3335 0.1681 0.2393; 0.5007 0.4191 0.2243; 0.5013 0.2557 0.4860; 0.3328 0.1626 0.7177; 0.3313 0.4981 0.9706; 0.4993 0.7451 0.9737; 0.5021 0.9217 0.2191; 0.5054 0.7452 0.4869; 0.5025 0.9196 0.7396; 0.8357 0.2492 0.9799; 0.6631 0.1698 0.2204; 0.6649 0.9999 0.4755; 0.8296 0.2500 0.4775; 0.6662 0.1644 0.7374; 0.8377 0.4136 0.7394; 0.6653 0.4970 0.9656; 0.8383 0.7495 0.9819; 0.8302 0.9177 0.2246; 0.6662 0.5001 0.4929; 0.8333 0.7503 0.4769; 0.6758 0.6710 0.7415; 0.8341 0.9180 0.7341", "Na": "0.3385 0.9984 0.4764; 0.4988 0.4190 0.7305; 0.3352 0.6705 0.7423; 0.6675 0.0024 0.9775", "Al": "0.3350 0.6618 0.2244; 0.3289 0.5015 0.4769; 0.8331 0.4192 0.2242; 0.6676 0.6598 0.2237", "O": "0.9997 0.0004 0.2139; 0.1643 0.2509 0.2078; 0.9977 0.1700 0.4586; 0.1725 0.4259 0.4492; 0.9982 0.0033 0.7083; 0.1622 0.2504 0.7125; 0.9985 0.1669 0.9630; 0.1679 0.4169 0.9651; 0.9879 0.4936 0.2122; 0.1819 0.7407 0.2129; 0.9991 0.6629 0.4524; 0.1534 0.9058 0.4595; 0.9987 0.4981 0.7121; 0.1530 0.7548 0.7181; 0.0030 0.6637 0.9741; 0.1656 0.9157 0.9652; 0.3307 0.0039 0.2068; 0.4970 0.2551 0.2104; 0.3313 0.1851 0.4646; 0.4897 0.4320 0.4518; 0.3352 0.9958 0.7234; 0.5012 0.2393 0.7108; 0.3323 0.1685 0.9560; 0.4966 0.4238 0.9792; 0.3280 0.5078 0.2325; 0.5015 0.7166 0.2136; 0.3339 0.6562 0.4382; 0.5152 0.9007 0.4387; 0.3169 0.4988 0.6767; 0.5194 0.7543 0.7159; 0.3319 0.6605 0.9961; 0.4874 0.9048 0.9812; 0.6703 0.0054 0.2172; 0.8345 0.2663 0.2139; 0.6650 0.1711 0.4536; 0.8303 0.4191 0.4350; 0.6682 0.9999 0.7028; 0.8330 0.2535 0.7088; 0.6666 0.1858 0.9653; 0.8349 0.4191 0.9871; 0.6828 0.5038 0.2097; 0.8207 0.7410 0.2149; 0.6695 0.6602 0.4323; 0.8331 0.9139 0.4575; 0.6861 0.5088 0.7176; 0.8367 0.7495 0.7092; 0.6696 0.6637 0.9922; 0.8479 0.9082 0.9623"}}, "run_times": ["one route's r²SCAN+rVV10 relaxations and elastic bands in our DFT code, with starts and steps from PET-MAD (96 atoms): 556 s on 8 vCPUs (AMD EPYC 9755).", "a search for paths with PET-MAD, and its r²SCAN+rVV10 saddles in our DFT code, 2 runs (96 atoms): 2,573 to 5,927 s each on 16 vCPUs (AMD EPYC 9755, Intel Xeon Platinum 8488C).", "r²SCAN+rVV10 single points in our DFT code, with a search for lower electronic states and Bader charges (96 atoms): 633 s on 8 vCPUs (AMD EPYC 9755).", "the phases, bands and saddle relaxed again in r²SCAN, in our DFT code, with steps from PET-MAD (96 atoms): 508 s on 8 vCPUs (AMD EPYC 9755).", "r²SCAN single points in our DFT code, with a search for lower electronic states (96 atoms): 278 s on 8 vCPUs (AMD EPYC 9755).", "the phases, bands and saddle relaxed again in PBEsol, in our DFT code, with steps from PET-MAD (96 atoms): 519 s on 8 vCPUs (AMD EPYC 9755).", "PBEsol single points in our DFT code, with a search for lower electronic states (96 atoms): 211 s on 8 vCPUs (AMD EPYC 9755).", "the phases, bands and saddle relaxed again in LDA, in our DFT code, with steps from PET-MAD (96 atoms): 425 s on 8 vCPUs (AMD EPYC 9755).", "LDA single points in our DFT code, with a search for lower electronic states (96 atoms): 111 s on 8 vCPUs (AMD EPYC 9755).", "HSE06 single points in our DFT code, with a search for lower electronic states (96 atoms): 41 s on one H100.", "r²SCAN+rVV10 single points in our DFT code, with a search for lower electronic states and Berry phases (96 atoms): 226 s on 8 vCPUs (AMD EPYC 9755).", "r²SCAN single points in our DFT code, with a search for lower electronic states and Berry phases (96 atoms): 222 s on 8 vCPUs (AMD EPYC 9755).", "PBEsol single points in our DFT code, with a search for lower electronic states and Berry phases (96 atoms): 153 s on 8 vCPUs (AMD EPYC 9755).", "LDA single points in our DFT code, with a search for lower electronic states and Berry phases (96 atoms): 132 s on 8 vCPUs (AMD EPYC 9755)."]}